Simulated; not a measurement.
{"formula": "Sc5Re8Si12", "space_group": "Amm2", "property": "orbital make-up of the electronic states", "method": {"name": "r²SCAN, with Löwdin's projections of the states", "program": "our DFT code", "known_error": "In our tests on 61 crystals, our DFT code and VASP agreed within 0.05 eV on a centre and 1 point on a share nine times in ten, but another choice of orbitals often changes a share by 10 to 60% of itself, and typically moves a centre by 0.1 eV, or by 0.3 for an early metal's d and 0.7 for a metal's p."}, "notes": ["Our DFT code projects the states on free atoms' orbitals, made orthogonal by Löwdin's method, and our own script averages over energy, so counts and shares are approximate.", "A shell's centre is the mean energy of the middle 80% of its filled states, over all its element's atoms, and its marks are the means around their 10% and 90% points. Its count includes its share of the bonds, so a formally empty shell has one too.", "Energies are from the Fermi level, and states are counted down to −12 eV, or −17 for Sc 3d and Si 3p. A shell may have gaps between its marks, so its centre is a mean and needn't be a level. Weight in a distant band can pull a mark far out, and the centre too.", "Densities of states are of both spins, and are converged to about 5%, except beside narrow peaks and in dips. Those at the Fermi level are averaged over about 0.1 eV, so beside a steep edge they take in its tail.", "The rest of the states lies in shells that aren't named, such as most elements' outer s, or in no orbital, as between the atoms. Most metals' empty p shells aren't projected on, so their neighbours' counts and shares take in part of that weight.", "The d shell of Sc is wide enough to take in part of the neighbours' states, so its weight in the filled states and at the Fermi level can be too high.", "These states are calculated without spin–orbit coupling, which would split Re 5d."], "values": {"filled_shells": {"Sc 3d": {"electrons_per_atom": 2.0, "centre_eV": -2.68, "lower_mark_eV": -7.2, "upper_mark_eV": -0.7}, "Re 5d": {"electrons_per_atom": 6.3, "centre_eV": -3.06, "lower_mark_eV": -6.5, "upper_mark_eV": -0.9}, "Si 3p": {"electrons_per_atom": 2.8, "centre_eV": -4.4, "lower_mark_eV": -8.4, "upper_mark_eV": -1.6}}, "states_at_the_fermi_level_per_eV_per_atom": 0.22, "mean_states_per_eV_per_atom_in_ranges_from_the_fermi_level": {"−1.5 to 0 eV": 0.46, "−0.3 to 0 eV": 0.24, "0 to 0.3 eV": 0.29, "0 to 1.5 eV": 0.44}, "shares_at_the_fermi_level_percent": {"Re 5d": 53, "Sc 3d": 23, "Si 3p": 15, "the rest": 9}, "states_at_the_fermi_level_per_eV_per_atom_of_its_element": {"Sc 3d": 0.26, "Re 5d": 0.37, "Si 3p": 0.068}}, "structure": {"cell": {"a": 14.439, "b": 19.68, "c": 5.228}, "sites": [["Sc", "2a", 0, 0, 0], ["Sc", "2b", 0.5, 0, 0.4767], ["Sc", "8f", 0.1727, 0.1357, 0.715], ["Sc", "8f", 0.3248, 0.1338, 0.2114], ["Re", "4c", 0.2209, 0, 0.9307], ["Re", "4c", 0.2691, 0, 0.4388], ["Re", "4d", 0, 0.101, 0.4677], ["Re", "4e", 0.5, 0.0843, 0.9664], ["Re", "8f", 0.1246, 0.2057, 0.2081], ["Re", "8f", 0.3925, 0.2011, 0.7116], ["Si", "4c", 0.1034, 0, 0.5742], ["Si", "4c", 0.3785, 0, 0.0878], ["Si", "4d", 0, 0.1402, 0.9732], ["Si", "4d", 0, 0.22, 0.5452], ["Si", "4e", 0.5, 0.1313, 0.4551], ["Si", "4e", 0.5, 0.208, 0.075], ["Si", "8f", 0.1464, 0.081, 0.2215], ["Si", "8f", 0.2577, 0.2499, 0.9619], ["Si", "8f", 0.3512, 0.0783, 0.716]], "relaxed_in": "r²SCAN", "starting_structure": "a calculated one from the Materials Project"}, "ground_state": {"method": "r²SCAN", "program": "our DFT code", "energy_above_hull_meV_per_atom": 0, "magnetic_order": "none"}, "notes_on_the_results": {"notes": ["Within 1.5 eV of the Fermi level the density of states, per eV and atom and averaged over about 0.1 eV, is highest (0.76) at −1.40 eV. Within 1.5 eV of the Fermi level it is lowest (0.22) at the Fermi level."]}, "run_times": {"this_property": ["Our DFT code, r²SCAN single point with density of states (50 atoms, 147 k-points, 845-point k-mesh for the density of states): 17 min on 16 vCPUs (AMD EPYC)."]}}